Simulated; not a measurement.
{"formula": "ScRu2Si", "space_group": "P4/mmm", "property": "relaxed structure and formation energy", "method": {"name": "r²SCAN", "program": "dft", "known_error": "On alloys and other crystals with few anions or none in our tests, it missed measured formation enthalpies by 0.05 eV per atom and volumes by 1.5% on average. Its competing phases and elements may have used any of our builds. Put on one zero, their energies agreed within 0.13 meV per atom in nine of ten, but about one magnetic run in fifty ended in another state."}, "notes": ["A learned potential took the relaxation's first steps, and DFT finished it. No distortion of lower symmetry was looked for, except any that an order of spins or orbitals brings, so the crystal may be unstable against one.", "The hull is built from a list of measured and predicted phases of these elements, in the same method. Most of those were relaxed by a learned potential and then loosely by DFT, which in a few left the potential's cell as it was.", "In our tests the cohesive energies of 22 transition metals missed by 0.4 eV per atom on average, and a compound carries its elements' errors in proportion.", "The states at the Fermi level are averaged over about 0.1 eV.", "The formation energy is relative to hcp Sc (ferromagnetic in r²SCAN, unlike the real metal; the moments lower that metal by about 40 meV per Sc atom), hcp Ru and diamond Si."], "structure": {"cell": {"a": 4.254, "c": 3.095}, "sites": [["Sc", "1a", 0, 0, 0], ["Ru", "2e", 0, 0.5, 0.5], ["Si", "1c", 0.5, 0.5, 0]], "relaxed_in": "r²SCAN", "before_relaxation": {"source": "a calculated one from the Alexandria database", "space_group": "P4/mmm", "cell": {"a": 4.279, "c": 3.125}, "sites": [["Sc", "1a", 0, 0, 0], ["Ru", "2e", 0, 0.5, 0.5], ["Si", "1c", 0.5, 0.5, 0]]}}, "values": {"formation_energy_eV_per_atom": -0.72, "energy_above_hull_meV_per_atom": 30, "cohesive_energy_eV_per_atom": 6.04, "band_gap_eV": 0.0, "states_at_fermi_level_per_eV_per_atom": 0.44, "unenhanced_sommerfeld_coefficient_mJ_per_K2_per_mol_of_atoms": 1.04, "density_g_per_cm3": 8.16, "volume_Å3_per_atom": 14.0, "magnetic_order": "none", "dimensions_of_bonding": 3, "is_polar": false, "nearest_neighbours_Å": {"Ru–Si": 2.63, "Sc–Ru": 2.63}, "neighbours": {"Sc": "8 Ru at 2.63 Å, 4 Si at 3.01 Å and 2 Sc at 3.10 Å", "Ru": "4 Sc at 2.63 Å, 4 Si at 2.63 Å and 6 Ru (4 at 3.01 and 2 at 3.10 Å)", "Si": "8 Ru at 2.63 Å and 4 Sc at 3.01 Å"}, "shortest_distances_of_other_pairs_Å": {"Si–Si": 3.1}, "lowest_mixture_of_other_formulas": [{"formula": "Sc2Ru5Si3", "space_group": "P4/mbm", "share_of_atoms": 0.625, "formation_energy_eV_per_atom": -0.788, "structure_is_by_analogy": true}, {"formula": "ScRu2", "space_group": "P6_3/mmc", "share_of_atoms": 0.188, "formation_energy_eV_per_atom": -0.404, "structure_is_from": "the Materials Project"}, {"formula": "ScRuSi", "space_group": "P-62m", "share_of_atoms": 0.188, "formation_energy_eV_per_atom": -0.969, "structure_is_from": "the Materials Project"}], "energy_above_that_mixture_meV_per_atom": 30}, "notes_on_the_results": {"notes": ["Another structure of this formula, one built by analogy with a form of ScRu₂Sn, in space group Fm-3m, lies 16 meV per atom above the crystal.", "No lower state came from starting with parallel spins."]}, "run_times": {"relaxation_and_ground_state": ["The learned potential PET-MAD, first guess at the structure, which DFT may not use (4 atoms): 11 s on 4 vCPUs (AMD EPYC).", "r²SCAN single point, 4 runs (4 atoms): from 6 s to 17 s (both of those: 512 k-points, spin-polarised, light settings) on 4 vCPUs (Intel Xeon), summing to 43 s.", "r²SCAN relaxation (4 atoms, 648 k-points, 5 steps): 9 s on 4 vCPUs (Intel Xeon).", "r²SCAN relaxation (4 atoms, 3,630 k-points, 4 steps): 6 s on 16 vCPUs (AMD EPYC).", "r²SCAN single point with band energies (4 atoms, 784 k-points, bands at 354 k-points): 10 s on 4 vCPUs (Intel Xeon).", "Together these used 6.5 vCPU-minutes."]}}